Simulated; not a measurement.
{"formula": "P", "space_group": "Cmce", "property": "point defect", "of": {"defect": "As on P's site"}, "method": {"name": "r²SCAN+rVV10 supercell at one k-point, searched from several starting structures in PBEsol, corrected for its size, and set against HSE06's band edges, with the energies of the states that are stable or nearly so from a larger supercell of 96 atoms", "program": "VASP 6.6.1, with our DFT code for the band edges and the permittivity, and pydefect 0.10.1 for the correction", "known_error": "This sort of defect wasn't checked systematically, but donors' levels deeper than 0.1 eV were 0.4 eV from measured ones on average, and anion vacancies' 0.6 eV; formation energies were 0.5 eV off for Schottky and Frenkel pairs, nearly all in halides, and a like calculation of neutral oxygen vacancies was 0.8 eV off; those tests had no larger supercell and no host whose gap r²SCAN closes."}, "notes": ["Only the nearest neighbours are listed, so longer bonds may be left out."], "caution": "Some of these results are doubtful; see the notes after them.", "values": {"host_band_gap_eV": 0.4, "stable_charges": [0], "transition_levels": [], "formation_energy_with_fermi_level_at_valence_band_top_eV": {"0": 0.1}, "formation_energy_with_fermi_level_in_mid_gap_eV": 0.1, "growth_for_these_energies": {"favours_the_defect": "most", "chemical_potentials_from_elements_at_0_K_eV": {"As": 0.0, "P": 0.0}, "in_equilibrium_with": ["elemental As"]}}, "structure": {"cell": {"a": 3.302, "b": 10.695, "c": 4.467}, "sites": [["P", "8f", 0, 0.0991, 0.0851]], "relaxed_in": "r²SCAN+rVV10", "starting_structure": "a measured one from the Crystallography Open Database"}, "ground_state": {"method": "r²SCAN+rVV10", "program": "our DFT code", "energy_above_hull_meV_per_atom": 0, "magnetic_order": "none"}, "notes_on_the_results": {"notes": ["Charges from +2 to −2 were calculated, in a supercell of 48 atoms whose images lie 9.9 Å apart. There, at one mean-value k-point, away from Γ, VASP relaxed twelve defect structures with PBEsol, and then, with r²SCAN+rVV10, the best at each charge that the defect held. A relaxation stops, often at its first step in the second functional, once it is predicted to gain under 4 meV more in the first or 8 meV in the second, and that gain is counted. One that runs out of steps may have up to 50 meV left. The size correction (after Kumagai and Oba) uses a static permittivity of 7.0 to 13.4 by axis, from our DFT code's perturbation theory with r²SCAN. That functional gives this crystal next to no gap, so the permittivity is a rough one, from a coarse k-mesh that avoids the points of high symmetry, and with the response to a field in HSE06.", "Aligned by the mean electrostatic potential, HSE06's valence-band top lies 0.24 eV below r²SCAN+rVV10's, and its conduction-band bottom 0.16 eV above r²SCAN+rVV10's, whose gap is 0.01 eV with the supercell's settings. Since its bands meet or nearly do, r²SCAN+rVV10's edges needn't be the same states as HSE06's, so whatever rests on them is rough. Unless it is said below, a deep level stays put while those edges move, so its depth changes by that edge's shift.", "With r²SCAN+rVV10, VASP also relaxed the states that are stable or nearly so in a larger supercell, of 96 atoms whose images lie 13.3 Å apart, and corrected them likewise. That changed their energies by 0.00 eV at 0. The results include those changes, while the structures and any other state's energy are the first cell's. Counting from the valence-band top, the first cell alone gave no level in the gap.", "The defect is neutral at every Fermi level, with no level in the gap.", "At a charge of 0, it has 3 P at 2.33 to 2.39 Å, where P had 3 P at 2.21 to 2.25 Å.", "The remaining notes are on the crystal's structure and ground state.", "The ground state's bands, in r²SCAN+rVV10, touch or overlap only slightly, and that functional can close a real gap."]}, "run_times": {"this_property": ["Our DFT code, r²SCAN single point, 2 runs (4 atoms): 2 s (144 k-points) and 6 s (2,646 k-points) on 4 vCPUs (AMD EPYC).", "Our DFT code, r²SCAN single point with band energies, 3 runs (4 atoms): from 3 s (576 k-points, bands at 4 k-points) to 6 s (576 k-points, bands at 429 k-points) on 4 vCPUs (AMD EPYC), summing to 12 s.", "Our DFT code, r²SCAN single point with band energies (4 atoms, 576 k-points, bands at 1,475 k-points): 5 s on 16 vCPUs (AMD EPYC).", "Our DFT code, HSE06 single point with band energies, 2 runs (4 atoms, 300 k-points): 18 s (bands at 2 k-points) and 21 s (bands at 4 k-points) on 16 vCPUs (AMD EPYC).", "Our DFT code, r²SCAN DFPT permittivity and Born charges with their ground state, stopped by an error (4 atoms, 135 k-points): 3 s on 16 vCPUs (AMD EPYC).", "Our DFT code, HSE06 DFPT permittivity and Born charges with their ground state (4 atoms, 135 k-points): 2.9 min on 16 vCPUs (AMD EPYC).", "Our DFT code, r²SCAN DFPT Γ-point phonons with their ground state (4 atoms, 135 k-points): 45 s on 4 vCPUs (AMD EPYC).", "pydefect, finite-size charge corrections, 11 runs: 2 s each on 4 vCPUs (AMD EPYC), summing to 22 s.", "Its runs, timed or not, include those on the perfect crystal, and any on an element, but not those behind its hull of competing phases."]}}